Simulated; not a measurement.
{"formula": "HfIr2", "space_group": "I4_1/amd", "property": "optical response and colour of a metal", "method": {"name": "r²SCAN", "program": "dft", "known_error": "In our tests on 21 metals, its reflectance near 633 nm missed the measured one by 4 percentage points in the median, but by 19 to 28 in copper, TiN and AuAl₂, and in an earlier test by 38 in VN."}, "notes": ["The spectrum is that of independent particles, without local fields or spin–orbit coupling. The free electrons' damping isn't calculated, but taken as 0.1 eV. The transitions between bands are smeared by 0.1 eV, and their lifetimes, which would smooth peaks and dips, are left out.", "A reflectance is a flat surface's at normal incidence, and the colour is that of its mirror reflection in daylight. They and ε are means over polarisations. The film is free-standing and has that mean ε, and the sunlight is AM1.5G. The sphere is far smaller than the wavelength, and a value for a range is a mean over photon energy. The dip is the lowest clear local minimum from 390 to 750 nm, and its place is only rough.", "The lowest plasmon is taken as the first energy at which ε₁ rises through zero with an ε₂ under 2, or under 5 if that zero is sharp. The strongest peak of energy loss can lie far higher. Over 8 eV ε₁ often grazes zero, so the plasmon can be many eV wide, and another zero could have counted. Its energy hasn't been tested against measurement."], "structure": {"origin_choice": 2, "cell": {"a": 3.937, "c": 24.713}, "sites": [["Hf", "8e", 0, 0.25, 0.2982], ["Ir", "8e", 0, 0.25, 0.1247], ["Ir", "8e", 0, 0.25, 0.7931]], "relaxed_in": "r²SCAN", "starting_structure": "a calculated one from the Open Quantum Materials Database"}, "values": {"unscreened_plasma_energy_of_free_electrons_eV": 4.83, "least_unscreened_plasma_energy_over_polarisations_eV": 2.99, "polarisation_of_plasmon_and_onset": "across c", "lowest_plasmon_eV": 14.62, "interband_onset_eV": null, "reflectance_percent": {"450 nm": 53, "550 nm": 53, "633 nm": 53, "650 nm": 52}, "permittivity_at_633_nm": {"ε1": 13, "ε2": 26}, "dip_in_reflectance": {"wavelength_nm": 490, "reflectance_percent": 49}, "interband_ε2": {"0.5 eV": 65, "0.75 eV": 29, "1 eV": 26, "1.25 eV": 23, "1.5 eV": 18, "2 eV": 27, "3 eV": 23, "5 eV": 15}, "colour_CIELAB": {"L*": 78, "a*": 1, "b*": 0, "C*": 2}, "sunlight_absorbed_by_an_opaque_piece_percent": 43, "daylight_through_a_10_nm_film_percent": 18, "width_of_hyperbolic_range_eV": 0.0, "absorption_of_a_small_sphere_in_water_um2_per_um3": {"400 to 700 nm": 9.4, "700 to 1350 nm": 5.7}, "mean_interband_ε2_from_800_to_2500_nm": 28}, "ground_state": {"method": "r²SCAN", "program": "dft", "energy_above_hull_meV_per_atom": 0, "magnetic_order": "none"}, "notes_on_the_results": {"notes": ["The free electrons' plasma energy is 4.83 eV (5.5 across c and 3.0 along c). The plasmon is given for light polarised across c, where the crystal conducts best. That polarisation's ε₁ first rises through zero at 1.43 eV, but with an ε₂ of 19 that is too damped to count as a plasmon. The lowest zero that is sharp, or has little loss, is the plasmon at 14.62 eV.", "Up to 8 eV, the mean ε₂ of the transitions between bands has a local peak of 27 at 2.1 eV. For light polarised across c, the ε₂ of the transitions between bands is already over 1 at 0.3 eV, the lowest energy that is looked at, so no onset is given. A clear window, in which it stays under 1 just above the plasmon, is looked for only where the plasmon lies under 5 eV.", "At 633 nm, depending on the polarisation, it reflects 49% across c and 59% along c, a contrast of 10 points.", "Between 0.5 and 5 eV, a small sphere of it in water absorbs with its most prominent peak at 1.56 eV, where its cross-section for each volume is 7.4 μm² per μm³ and ε is 2.6 + 17i for the polarisation that absorbs most. By 5 eV that cross-section has risen further, to 35. The sphere's plasmon needs ε₁ near −3.5 and a small ε₂.", "From 0.85 eV to 1.43 eV, ε₁ is negative for one polarisation and positive for another, and that is the widest of several such stretches. But to count as hyperbolic it has to be larger in size than ε₂ in both, and no such range is 0.05 eV wide. Within that stretch it comes nearest at 0.96 eV, where ε is −18 + 24i across c and 11 + 33i along c."]}, "run_times": {"this_property": ["r²SCAN single point with independent-particle optics (12 atoms, 324 k-points, 162-point k-mesh for the optics, 240 bands, k·p interpolation between the k-points): 2.8 min on 4 vCPUs (AMD EPYC)."]}}